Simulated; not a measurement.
{"formula": "HgZn3S4", "space_group": "P-43m", "property": "second-order optical susceptibility", "method": {"name": "r²SCAN perturbation theory to third order, for the electrons at low frequency with the ions held", "program": "The DFT code, with our own scripts for the figures over directions", "known_error": "In our tests on 17 crystals with gaps over 1.5 eV in r²SCAN, a main entry was typically 15% from the one measured with infrared light and at worst 3 times it, in NaNO₂, and small entries were far rougher."}, "notes": ["The response has local fields but no excitons, and keeps r²SCAN's own gap, which is about 1.7 eV on its k-mesh, though a mesh can miss the band edges.", "d is half of χ⁽²⁾, in Voigt's notation with x, y and z along a, b and c. Symmetry, and Kleinman's at low frequency, gives the entries that aren't listed, and all change sign in the inverted crystal.", "A powder's d is Kurtz and Perry's root mean square over orientations, which ignores phase matching. The largest d is a size, without its sign.", "A direction in square brackets is a lattice vector's.", "The tests that give the known error had no compound of Hg.", "The values leave out spin–orbit coupling.", "The remaining notes are on the crystal's structure and ground state.", "The gap in r²SCAN is typically 20 to 30% too narrow, by our tests."], "values": {"powder_d_pm_per_V": 17.4, "largest_d_with_pump_and_harmonic_polarised_alike_pm_per_V": 23.7, "light_polarised_for_that_d": "along [111]", "d_pm_per_V": {"d14": 20.5}, "refractive_index": 2.475, "miller_ratio_pm_per_V": 0.129}, "structure": {"cell": {"a": 5.52}, "sites": [["Hg", "1a", 0, 0, 0], ["Zn", "3c", 0, 0.5, 0.5], ["S", "4e", 0.2644, 0.2644, 0.2644]], "relaxed_in": "r²SCAN", "starting_structure": "a calculated one from the Alexandria database"}, "ground_state": {"method": "r²SCAN", "program": "dft", "energy_above_hull_meV_per_atom": 25, "magnetic_order": "none"}, "notes_on_the_results": {"notes": ["Miller's ratio is the powder's d over the cube of the mean linear susceptibility. The run bounds its own numerical error at 0.10 pm/V in an entry of d."]}, "run_times": {"this_property": ["r²SCAN DFPT Raman tensors and χ⁽²⁾ with their ground state (8 atoms, 4×4×4 k-mesh, 7×7×7 k-mesh for the density and further k-points of its own for the field's response): 39 s on 16 vCPUs (AMD EPYC)."]}}